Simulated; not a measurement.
{"formula": "Hf4CoGa", "space_group": "I422", "property": "electric field gradients and quadrupole couplings", "method": {"name": "r²SCAN", "program": "dft", "known_error": "In our tests on 74 crystals, none a known magnet or with a U, 83 quadrupole couplings lay typically 10% from the measured ones, but small ones can be far off, and in four salts with nearly degenerate d orbitals Fe's Mössbauer splittings were mostly 1.6 to 3 times too large."}, "notes": ["The gradients are for atoms at rest. Vzz is the tensor's principal value of largest size. A coupling is the size of eQVzz/h, for the isotope's tabulated quadrupole moment Q (Stone, IAEA, INDC(NDS)-0833, 2021).", "Spin–orbit coupling is left out, which can move the gradients at and beside Hf. In our tests it moved some heavy elements' by next to nothing, and Bi's in Bi₂Se₃ by over half.", "The gradients are those of the magnetic state, whose order, uneven filling of the orbitals or slight distortion can give a site a gradient or an asymmetry that the structure's symmetry forbids. Where it makes a site's atoms differ, the largest is given. An NQR line leaves out the hyperfine field of that order, which would split it.", "The remaining notes are on the crystal's structure and ground state.", "r²SCAN puts the magnetic metals Cr, Fe and Co too low in energy beside many of their compounds, so one that has been made can seem unstable, most of all where that element is among its competing phases.", "r²SCAN can give a metal moments that are too large, or that the real one lacks, and can choose the wrong order."], "caution": "Some of these results are doubtful; see the notes after them.", "values": {"sites": {"Hf": {"Vzz_1e21_V_per_m2": 14.9, "asymmetry": 0.54, "isotope": "177Hf", "quadrupole_coupling_size_MHz": 1210, "highest_NQR_line_MHz": 252}, "Co": {"Vzz_1e21_V_per_m2": 2.25, "asymmetry": 0.0, "isotope": "59Co", "quadrupole_coupling_size_MHz": 22.9, "highest_NQR_line_MHz": 4.9}, "Ga": {"Vzz_1e21_V_per_m2": 5.1, "asymmetry": 0.0, "Vzz_axis": "along c (towards a neighbouring Co)", "isotope": "69Ga", "quadrupole_coupling_size_MHz": 21.1, "highest_NQR_line_MHz": 10.5}}}, "structure": {"cell": {"a": 6.532, "c": 5.254}, "sites": [["Hf", "8j", 0.1605, 0.6605, 0.25], ["Co", "2a", 0, 0, 0], ["Ga", "2b", 0, 0, 0.5]], "relaxed_in": "r²SCAN", "starting_structure": "a calculated one from the Open Quantum Materials Database"}, "ground_state": {"method": "r²SCAN", "program": "dft", "energy_above_hull_meV_per_atom": 92, "magnetic_order": "ferromagnetic"}, "notes_on_the_results": {"notes": ["By Löwdin's projections, Ga's p orbital along the axis of Vzz holds 0.91 electrons, and the two across it 0.98 each on average. These counts move charge from anions to cations, so they compare only between sites with like neighbours, and to about 0.03 electron. In our tests an imbalance of under 0.2 electron followed the gradient poorly.", "At Hf and Co, a coarser mesh of k-points may change the gradient by up to a quarter, or by 0.04 × 10²¹ V/m² where it is small.", "The remaining notes are on the crystal's structure and ground state.", "Another structure of this formula, one from Alexandria in space group P4/mcc, lies 42 meV per atom below the crystal."]}, "run_times": {"this_property": ["r²SCAN single point with electric field gradients, 2 runs (6 atoms, spin-polarised): 94 s (12×12×12 k-mesh) and 2.3 min (16×16×16 k-mesh) on 16 vCPUs.", "r²SCAN single point (6 atoms, 12×12×12 k-mesh, spin-polarised): 2.0 min on 16 vCPUs (Intel Xeon).", "Together these used 94 vCPU-minutes."]}}